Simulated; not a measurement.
{"property": "capture of carriers at a defect's level", "host": "wurtzite GaN", "formula": "GaN", "space_group": "P6_3mc", "defect": "B on a site of Ga next to an interstitial Ga", "symbol": "B_Ga–Ga_i", "level": "(+2/+1)", "method": "Every value is calculated by DFT, and not measured, in our plane-wave PAW DFT code. Each is under its method's name: the screened hybrid HSE06; DD-r²SCAN, which is r²SCAN with a share of 1/ε∞ = 0.184 of unscreened exact exchange; the middle-range hybrid HISS; or plain r²SCAN, whose gap is too narrow. The cell has 156 sites, on r²SCAN's lattice, with one mean-value k-point and smooth cutoffs centred on 480 eV (HSE06 and HISS) and 510 eV (DD-r²SCAN and r²SCAN). Each charge's start came from a search of many sites, shapes and spins in r²SCAN and HSE06, on an earlier build. HSE06 relaxed those starts. To find two states that a downhill path joins, one charge's structure is then given the other charge and relaxed. Each method relaxed both states at those spins, and followed each along the line through the minima, with closed shells kept unpolarised. Lower electronic states were searched for at both minima's structures, and not at the other points. The points take a looser SCF tolerance than the default, which moved a test's energy by under 0.2 meV. Where the carrier leaves its orbital on the defect, the difference of the two curves is extended as a straight line. Levels have Kumagai and Oba's correction (Phys. Rev. B 89, 195205), and count from that method's own band edges. The ions beyond the cell are added, as a second vibration that a point charge displaces, to the relaxation energies, Huang–Rhys factors, light, barriers and cross-sections. Cross-sections follow Alkauskas, Yan and Van de Walle (Phys. Rev. B 90, 075202), on each method's anharmonic curves. All take HSE06's electron–phonon coupling with the bands within 26 meV of the edge, uncorrected for the cell's charge, and a point charge's Sommerfeld factor at HSE06's harmonic mean mass. That analysis is by our own code. There is no spin–orbit coupling, dispersion term, vibrational entropy or narrowing of the gap by vibrations.", "lab_check": {"result": "This kind missed most of the marks that were set before it was compared with measurements. Only its levels passed. The figures are HSE06's, mostly for Si, Ge and GaN, and no gate oxide or silicon nitride was checked.", "levels": "Passed in HSE06 and DD-r²SCAN, and missed in the other two. 55 of 57 were found, and missed by 0.13 eV on average (10% of the gap), and by up to 0.67. DD-r²SCAN's missed by 0.13, HISS's by 0.18 and r²SCAN's by 0.28. Differences within a host missed by 0.14 eV, which is 90% of their mean size, though those over 0.2 eV had the right sign in 93% of pairs. The only three in oxides (Ga₂O₃ and ZnO) were all about 0.4 eV too shallow (34 to 71% of their depth). HSE06's gaps of GaN and AlN are 8% too narrow, and the other hybrids' 5 to 16% too wide. Oxides' gaps may be further off.", "relaxation_energies": "Missed. 20 were too large by 0.17 eV on average (53% of the measured mean), as an offset and not a factor, and the other hybrids' were larger still. In GaN about 0.07 eV of that comes from how the measured ones are defined. Changes within a host were good to 28%, and those over 0.1 eV had the right sign in 96% of pairs. Ten phonon energies were 37% too low, largely as they leave out the ions beyond the cell.", "light": "Missed. All 16 energies were too low, by 0.45 eV on average (17%; DD-r²SCAN's missed by 12% and HISS's by 11%) and by up to 1.3 in ZnO, though changes over 0.2 eV within a host all had the right sign. Ten widths in GaN were within 11% on average, but their order was unreliable.", "cross_sections": "Missed badly. 30 of 44 got a value. The 16 that release under three times their relaxation energy were off by a median factor of 10, and by up to 10⁵. The other 14 were off by a median factor of about 6,000, and by up to 10¹⁰ or more, nearly all too low, as were all 7 at attractive centres.", "barriers": "Missed. The cross-sections' own had a value for only 11, which missed by 0.02 eV on average, or as much as their size. Of the 16 classical barriers on the curves, 8 were under 0.1 eV, and the rest were 0.12 to 2.3 eV. So a high barrier or a small cross-section here doesn't show that the real capture is slow."}, "known_error": "A random sample, of 69 levels of 25 defects, was repeated in HSE06 in a cell about twice as large, at one k-point. In gaps over 2 eV the levels moved by 0.3% of the gap on average, the relaxation energies by 1.5% of their mean and the barriers by 5% of theirs. In narrower gaps those were 1.3%, 7% and 27%, the last mostly in a few cases. Cross-sections typically moved under twofold, but at worst by over 10⁵ (in Ge). By the later, fuller set of those repeats, about one in nine distances between the minima, and one in seven Huang–Rhys factors, moved by 10% or more. Searching 26 crossings in all coordinates changed their barriers by about 20% of their mean, and lowered 5 by over 0.1 eV. In a small cell, VASP's HSE06 repeated 172 sums of the two relaxation energies to 0.3% of their mean in the wider gaps, and to 0.5% in the narrower. In one more it ended in another electronic state, and was 55% higher. A barrier that rests on an extended curve is rough. Searching 61 defects again, with three times the random moves, found a lower state at 7 of their 183 stable charges (4%).", "definitions": "Q is the mass-weighted distance along the straight line from the higher charge's minimum (x = 0) to the lower's (x = 1). A charge's relaxation energy is its energy at the other's structure above its own minimum. Its phonon energy is from the cell's curvature along Q about that minimum, and its Huang–Rhys factor counts the phonons in its relaxation. A barrier on the curves is the least classical energy at which the two states meet, with the carrier at its band's edge. Tunnelling or a crossing off the line can make a real activation energy far lower, and a repulsive centre's field adds to it. Marcus's is (released − λ)²/4λ, for the mean relaxation energy λ, where the two are within twofold. A capture is inverted if it releases more than the final charge's relaxation energy. Light's energies are vertical ones, between the level and that band's edge. They're given where they lie in the gap and both charges keep the carrier on the defect, and don't show that it glows. A width is at half height, for a Gaussian. It takes one vibration along the line for all those in the cell, and so is narrower than they would give wherever soft and stiff ones both take part. A cross-section is for direct capture by many phonons alone, into one final structure, and is the coefficient over √(3kT/m), with the density-of-states mass. It leaves out capture through excited or hydrogen-like states, other vibrations, Auger capture and light, so a real one can be far larger. The carrier is taken to be in its band, though many oxides trap holes by themselves. A host's atom between the sites, with an empty site beside it, has sometimes just swung aside by about 1 Å, with its bonds whole. A small v is a vacancy.", "notes_with_values_in_HSE06_unless_they_name_another_method": ["Some of these results are doubtful; see the notes after them."], "band_gap_eV": {"HSE06": 3.21, "DD-r²SCAN": 3.69, "HISS": 4.06, "r²SCAN": 2.36}, "level_above_valence_band_eV": {"HSE06": 2.73, "DD-r²SCAN": 3.03, "HISS": 3.27, "r²SCAN": 1.62}, "distance_between_the_minima_u½Å": {"HSE06": 2.02, "DD-r²SCAN": 2.04, "HISS": 2.12, "r²SCAN": 6.37}, "longest_move_of_an_atom_Å": {"HSE06": 0.14, "DD-r²SCAN": 0.14, "HISS": 0.14, "r²SCAN": 0.83}, "part_of_each_relaxation_energy_from_ions_beyond_the_cell_eV": 0.14, "states": [{"charge": 2, "net_spin_μB": 1, "structure_in_HSE06": "One B lies between the sites, with 3 N at 1.59 Å and 5 Ga at 2.32 to 2.47 Å.", "relaxation_energy_eV": {"HSE06": 1.08, "DD-r²SCAN": 1.15, "HISS": 1.25, "r²SCAN": 1.33}, "phonon_energy_meV": {"HSE06": 41, "DD-r²SCAN": 43, "HISS": 44, "r²SCAN": 41}, "Huang_Rhys_factor": {"HSE06": 24.0, "DD-r²SCAN": 25.0, "HISS": 27.0, "r²SCAN": 30.0}}, {"charge": 1, "net_spin_μB": 0, "structure_in_HSE06": "One B lies between the sites, with 3 N at 1.69 to 1.72 Å and 6 Ga at 2.29 to 2.38 Å.", "relaxation_is_a_rough_one_from_an_extended_curve_in": "HSE06, DD-r²SCAN and r²SCAN", "relaxation_energy_eV": {"HSE06": 0.8, "DD-r²SCAN": 0.88, "HISS": 1.0, "r²SCAN": 1.3}, "phonon_energy_meV": {"HSE06": 45, "DD-r²SCAN": 46, "HISS": 47, "r²SCAN": 34}, "Huang_Rhys_factor": {"HSE06": 16.0, "DD-r²SCAN": 18.0, "HISS": 20.0, "r²SCAN": 36.0}}], "electron_capture": {"reaction": "B_Ga–Ga_i(+2) + e⁻ → B_Ga–Ga_i(+1)", "centre": "attractive", "energy_released_eV": {"HSE06": 0.49, "DD-r²SCAN": 0.66, "HISS": 0.79, "r²SCAN": 0.75}, "barrier_rests_on_an_extended_curve_in": "HSE06, DD-r²SCAN and r²SCAN", "barrier_on_the_curves_eV": {"HSE06": 0.04, "DD-r²SCAN": 0.02, "HISS": 0.02}, "Marcus's_barrier_eV": {"HSE06": 0.06, "DD-r²SCAN": 0.03, "HISS": 0.02, "r²SCAN": 0.06}, "absorbed_light_that_frees_the_carrier_eV": {"HSE06": 1.57, "DD-r²SCAN": 1.81, "HISS": 2.04, "r²SCAN": 2.07}, "doubts_on_the_cross_section": "A value over 2.1e-13 cm² passes what s-wave scattering allows at 300 K, so it only shows that the capture is very fast.", "direct_multiphonon_cross_section_at_300_K_cm²": {"HSE06": 1.2e-12, "DD-r²SCAN": 2.7e-12, "HISS": 3.1e-12}, "its_range_among_the_hybrids_in_decades": 0.4, "in_HSE06": {"coupling_eV_per_u½Å": 0.27, "coupling_taken_at": "B_Ga–Ga_i(+1)", "Sommerfeld_factor_at_300_K": 15.0, "coefficient_at_300_K_cm³_per_s": 3e-05, "cross_section_cm²": {"150 K": 1.9e-12, "450 K": 8.9e-13}, "its_activation_energy_near_300_K_eV": -0.02}}, "hole_capture": {"reaction": "B_Ga–Ga_i(+1) + h⁺ → B_Ga–Ga_i(+2)", "centre": "repulsive", "energy_released_eV": {"HSE06": 2.73, "DD-r²SCAN": 3.03, "HISS": 3.27, "r²SCAN": 1.62}, "barrier_on_the_curves_eV": {"r²SCAN": 0.06}, "Marcus's_barrier_eV": {"HSE06": 0.84, "DD-r²SCAN": 1.0, "HISS": 1.02, "r²SCAN": 0.02}, "emitted_light_eV": {"HSE06": 1.64, "DD-r²SCAN": 1.88, "HISS": 2.02, "r²SCAN": 0.29}, "its_width_at_0_K_eV": {"HSE06": 0.55, "DD-r²SCAN": 0.57, "HISS": 0.59}, "doubts_on_the_cross_section": "The coupling along the line is very weak, as it is where symmetry forbids it, so other vibrations, or a band just past the edge, may carry the capture.", "direct_multiphonon_cross_section_at_300_K_cm²": {"HSE06": "under 1e-24", "DD-r²SCAN": "under 1e-24", "HISS": "under 1e-24"}, "in_HSE06": {"coupling_eV_per_u½Å": 0.0027, "coupling_taken_at": "B_Ga–Ga_i(+1)", "Sommerfeld_factor_at_300_K": 0.0056}}, "agreement_between_methods": {"the_level_lies": {"in the gap's upper half": "HSE06, DD-r²SCAN, HISS and r²SCAN"}, "the_lower_barrier_on_the_curves_is": {"the electron's": "HSE06, DD-r²SCAN and HISS", "the hole's": "r²SCAN"}, "the_electron's_capture_is": {"not inverted": "HSE06, DD-r²SCAN, HISS and r²SCAN"}, "the_hole's_capture_is": {"inverted": "HSE06, DD-r²SCAN, HISS and r²SCAN"}, "range_of_λ_among_the_hybrids_as_percent_of_its_mean": 18}, "atoms_in_HSE06": {"orbital_that_takes_the_carrier": "By Löwdin's projections at x = 0.5 and one k-point, which can make like atoms differ, it has 36% on B1 (mostly p), 5% on N1 (mostly p), 5% on N2 (mostly p) and 5% on N3 (mostly p), and 7% on the half of the atoms that is furthest from the defect.", "bonds_and_near_distances_that_change_most_Å_from_+2_to_+1": ["Ga5–B1 2.469 → 2.291", "Ga6–B1 2.472 → 2.295", "Ga4–B1 2.468 → 2.296", "N1–Ga8 2.265 → 2.130", "N2–Ga7 2.259 → 2.135", "N1–B1 1.593 → 1.717"], "columns": "atom | place at x = 0, in Å from the defect's middle | move to x = 1, in Å | moments at x = 0 and 1, in μB | Bader charges likewise", "nearest_atoms": ["B1 | 0.00 0.00 0.00 | 0.00 -0.01 -0.14 | 0.33 0.00 | 1.56 0.92", "N1 | 1.35 0.78 0.33 | 0.06 0.03 0.07 | 0.07 0.00 | -1.91 -1.84", "N2 | -1.35 0.78 0.33 | -0.05 0.03 0.06 | 0.07 0.00 | -1.91 -1.85", "N3 | 0.00 -1.56 0.34 | 0.00 -0.05 0.06 | 0.07 0.00 | -1.91 -1.86", "Ga1 | 0.00 2.02 1.14 | 0.00 -0.03 0.01 | 0.01 0.00 | 1.69 1.69", "Ga2 | 1.75 -1.01 1.14 | -0.02 0.02 0.01 | 0.01 0.00 | 1.69 1.69", "Ga3 | -1.75 -1.01 1.14 | 0.03 0.01 0.01 | 0.01 0.00 | 1.69 1.69", "Ga4 | -1.55 0.90 -1.70 | 0.08 -0.04 0.02 | 0.05 0.00 | 1.69 1.68", "Ga5 | 1.55 0.90 -1.70 | -0.08 -0.05 0.02 | 0.05 0.00 | 1.69 1.68", "Ga6 | 0.00 -1.80 -1.70 | 0.00 0.09 0.01 | 0.05 0.00 | 1.69 1.68", "N4 | 1.63 -0.94 -2.29 | 0.04 -0.03 -0.05 | 0.03 0.00 | -1.68 -1.68", "N5 | 0.00 1.88 -2.29 | 0.00 0.05 -0.05 | 0.03 0.00 | -1.68 -1.68", "Ga7 | -3.21 1.85 1.02 | 0.04 -0.03 -0.02 | 0.02 0.00 | 1.67 1.68", "Ga8 | 3.22 1.85 1.03 | -0.04 -0.03 -0.01 | 0.02 0.00 | 1.67 1.68"]}, "curves_in_HSE06": {"columns": "x | Q in u½Å | the cell's energy in eV above its own minimum, of B_Ga–Ga_i(+2) | of B_Ga–Ga_i(+1). Brackets mark a point that the curve leaves out, as one charge's electrons are changing their state there or before it, and a dash one that wasn't obtained.", "points": ["-3.03 | -6.12 | 5.082 | –", "-0.94 | -1.91 | 0.425 | (0.984)", "-0.39 | -0.80 | 0.114 | (0.808)", "0.00 | 0.00 | 0.000 | (0.592)", "0.25 | 0.51 | 0.054 | 0.403", "0.50 | 1.01 | 0.226 | 0.207", "0.75 | 1.52 | 0.521 | 0.058", "1.00 | 2.02 | 0.941 | 0.000", "1.40 | 2.83 | 1.858 | 0.171", "1.74 | 3.51 | 2.873 | 0.614", "2.10 | 4.24 | 4.172 | 1.408", "2.48 | 5.00 | (5.763) | 2.606"]}, "host_crystal": {"primitive_cell_Å": ["3.1839 0.0000 0.0000", "-1.5920 2.7574 0.0000", "0.0000 0.0000 5.1846"], "supercell_matrix": [[3, -1, 1], [-2, -3, 2], [1, -2, -2]], "nearest_image_Å": 12.6, "means_over_directions_in_r²SCAN": {"optical_permittivity": 5.43, "static_permittivity": 9.95, "mean_longitudinal_optical_phonon_meV": 91}, "masses_of_one_band_and_valley_in_HSE06": {"electron": {"density_of_states": 0.2, "harmonic_mean": 0.2}, "hole": {"density_of_states": 1.4, "harmonic_mean": 0.51}}}, "notes_on_the_results": {"notes_with_values_in_HSE06_unless_they_name_another_method": ["In B_Ga–Ga_i(+2), B has left its site.", "B_Ga–Ga_i(+2) is never the lowest charge if another defect of the same atoms counts at +3 and +1 (a negative U), by at least 0.72 eV: +3 and +1 are equal at 1.91 eV from the valence band's edge.", "This B_Ga–Ga_i(+1) lies 1.53 eV above the lowest that was found at that charge, and so is metastable. The level between the two charges' lowest states is at 1.19 eV from the valence band's edge.", "In B_Ga–Ga_i(+1), B has left its site.", "At the other charge's structure B_Ga–Ga_i(+1) has a lower electronic state than the one whose values are given: by 0.07 eV in HISS (net spin 0 μB).", "In r²SCAN an atom ended over 0.25 Å from its start, so the values are for another structure than HSE06's.", "In r²SCAN an atom moves by over 0.6 Å, so one straight vibration describes the change only roughly."]}, "run_times": ["HSE06 relaxation and search for lower electronic states in our DFT code, 4 runs (157 atoms): 22 to 34 s each on one H100.", "HSE06 in our DFT code: both charges' relaxations, the points of both curves, and the searches for lower electronic states (157 atoms): 156 s on one H100.", "HSE06 relaxation of the perfect supercell, and band edges in the primitive cell, in our DFT code (156 atoms): 19 s on one H200.", "HSE06 electron–phonon couplings with the band edges in our DFT code (157 atoms): 114 s on one H100.", "DD-r²SCAN in our DFT code: both charges' relaxations, the points of both curves, and the searches for lower electronic states (157 atoms): 193 s on one H100.", "DD-r²SCAN relaxation of the perfect supercell, and band edges in the primitive cell, in our DFT code (156 atoms): 17 s on one H200.", "HISS in our DFT code: both charges' relaxations, the points of both curves, and the searches for lower electronic states (157 atoms): 213 s on one H100.", "HISS relaxation of the perfect supercell, and band edges in the primitive cell, in our DFT code (156 atoms): 28 s on one H200.", "r²SCAN in our DFT code: both charges' relaxations, the points of both curves, and the searches for lower electronic states (157 atoms): 936 s on 32 vCPUs (Intel Xeon 6975P-C).", "r²SCAN relaxation of the perfect supercell, and band edges in the primitive cell, in our DFT code (156 atoms): 12 s on one H200."]}